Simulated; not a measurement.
{"formula": "C26H22CuN8O12", "space_group": "P-1", "property": "electric field gradients and quadrupole couplings", "method": {"name": "r²SCAN+rVV10", "program": "dft", "known_error": "In our tests on 74 crystals, none a known magnet or with a U, 83 quadrupole couplings lay typically 10% from the measured ones, but small ones can be far off, and in four salts with nearly degenerate d orbitals Fe's Mössbauer splittings were mostly 1.6 to 3 times too large."}, "notes": ["The gradients are for atoms at rest. Vzz is the tensor's principal value of largest size. A coupling is the size of eQVzz/h, for the isotope's tabulated quadrupole moment Q (Stone, IAEA, INDC(NDS)-0833, 2021). A site's number counts its element's sites in the structure's order.", "The gradients are those of the magnetic state, whose order, uneven filling of the orbitals or slight distortion can give a site a gradient or an asymmetry that the structure's symmetry forbids. Where it makes a site's atoms differ, the largest is given. An NQR line leaves out the hyperfine field of that order, which would split it.", "Our tests had no ²H, and no ¹⁴N in a molecule. Where water or a CH₃, NH₃ or NH₄ group turns, a measured coupling is an average, and can be far smaller.", "The remaining notes are on the crystal's structure and ground state.", "Without a U, the gap in r²SCAN+rVV10 of a compound with moments on an open d shell can be several times too narrow.", "r²SCAN+rVV10 can choose the wrong magnetic order, or give one to a crystal that really has none."], "caution": "Some of these results are doubtful; see the notes after them.", "values": {"sites": {"Cu": {"Vzz_1e21_V_per_m2": -9.38, "asymmetry": 0.01, "Vzz_axis": "at 90° to its shortest bond (to N)", "isotope": "63Cu", "quadrupole_coupling_size_MHz": 49.9, "highest_NQR_line_MHz": 25.0}, "C1": {"Vzz_1e21_V_per_m2": -2.47, "asymmetry": 0.45}, "C2": {"Vzz_1e21_V_per_m2": -2.13, "asymmetry": 0.09}, "C3": {"Vzz_1e21_V_per_m2": 3.89, "asymmetry": 0.78}, "C4": {"Vzz_1e21_V_per_m2": 1.17, "asymmetry": 0.76}, "C5": {"Vzz_1e21_V_per_m2": -1.41, "asymmetry": 0.16}, "C6": {"Vzz_1e21_V_per_m2": -1.16, "asymmetry": 0.43}, "C7": {"Vzz_1e21_V_per_m2": -1.25, "asymmetry": 0.33}, "C8": {"Vzz_1e21_V_per_m2": 3.81, "asymmetry": 0.05}, "C9": {"Vzz_1e21_V_per_m2": 3.35, "asymmetry": 0.63}, "C10": {"Vzz_1e21_V_per_m2": -1.92, "asymmetry": 0.24}, "C11": {"Vzz_1e21_V_per_m2": -3.13, "asymmetry": 0.43}, "C12": {"Vzz_1e21_V_per_m2": -2.3, "asymmetry": 0.48}, "C13": {"Vzz_1e21_V_per_m2": 3.58, "asymmetry": 0.41}, "O1": {"Vzz_1e21_V_per_m2": -14.3, "asymmetry": 0.14, "isotope": "17O", "quadrupole_coupling_size_MHz": 8.88, "highest_NQR_line_MHz": 2.65}, "O2": {"Vzz_1e21_V_per_m2": 12.7, "asymmetry": 0.24, "isotope": "17O", "quadrupole_coupling_size_MHz": 7.85, "highest_NQR_line_MHz": 2.33}, "O3": {"Vzz_1e21_V_per_m2": -15.1, "asymmetry": 0.02, "isotope": "17O", "quadrupole_coupling_size_MHz": 9.33, "highest_NQR_line_MHz": 2.8}, "O4": {"Vzz_1e21_V_per_m2": -11.1, "asymmetry": 0.92, "isotope": "17O", "quadrupole_coupling_size_MHz": 6.86, "highest_NQR_line_MHz": 1.84}, "O5": {"Vzz_1e21_V_per_m2": 13.3, "asymmetry": 0.31, "isotope": "17O", "quadrupole_coupling_size_MHz": 8.21, "highest_NQR_line_MHz": 2.42}, "O6": {"Vzz_1e21_V_per_m2": -12.4, "asymmetry": 0.61, "isotope": "17O", "quadrupole_coupling_size_MHz": 7.65, "highest_NQR_line_MHz": 2.16}, "N1": {"Vzz_1e21_V_per_m2": -4.5, "asymmetry": 0.68, "isotope": "14N", "quadrupole_coupling_size_MHz": 2.22, "highest_NQR_line_MHz": 2.05}, "N2": {"Vzz_1e21_V_per_m2": -4.1, "asymmetry": 0.49, "isotope": "14N", "quadrupole_coupling_size_MHz": 2.03, "highest_NQR_line_MHz": 1.77}, "N3": {"Vzz_1e21_V_per_m2": -4.31, "asymmetry": 0.77, "isotope": "14N", "quadrupole_coupling_size_MHz": 2.13, "highest_NQR_line_MHz": 2.01}, "N4": {"Vzz_1e21_V_per_m2": -4.12, "asymmetry": 0.53, "isotope": "14N", "quadrupole_coupling_size_MHz": 2.04, "highest_NQR_line_MHz": 1.8}, "H1": {"Vzz_1e21_V_per_m2": 2.69, "asymmetry": 0.05, "isotope": "2H", "quadrupole_coupling_size_MHz": 0.186, "highest_NQR_line_MHz": 0.142}, "H2": {"Vzz_1e21_V_per_m2": 2.95, "asymmetry": 0.09, "isotope": "2H", "quadrupole_coupling_size_MHz": 0.204, "highest_NQR_line_MHz": 0.157}, "H3": {"Vzz_1e21_V_per_m2": 2.99, "asymmetry": 0.14, "isotope": "2H", "quadrupole_coupling_size_MHz": 0.206, "highest_NQR_line_MHz": 0.162}, "H4": {"Vzz_1e21_V_per_m2": 2.93, "asymmetry": 0.09, "isotope": "2H", "quadrupole_coupling_size_MHz": 0.202, "highest_NQR_line_MHz": 0.156}, "H5": {"Vzz_1e21_V_per_m2": 2.76, "asymmetry": 0.05, "isotope": "2H", "quadrupole_coupling_size_MHz": 0.191, "highest_NQR_line_MHz": 0.145}, "H6": {"Vzz_1e21_V_per_m2": 2.52, "asymmetry": 0.12, "isotope": "2H", "quadrupole_coupling_size_MHz": 0.174, "highest_NQR_line_MHz": 0.136}, "H7": {"Vzz_1e21_V_per_m2": 2.63, "asymmetry": 0.04, "isotope": "2H", "quadrupole_coupling_size_MHz": 0.182, "highest_NQR_line_MHz": 0.138}, "H8": {"Vzz_1e21_V_per_m2": 2.96, "asymmetry": 0.08, "isotope": "2H", "quadrupole_coupling_size_MHz": 0.205, "highest_NQR_line_MHz": 0.158}, "H9": {"Vzz_1e21_V_per_m2": 2.22, "asymmetry": 0.18, "isotope": "2H", "quadrupole_coupling_size_MHz": 0.153, "highest_NQR_line_MHz": 0.122}, "H10": {"Vzz_1e21_V_per_m2": 3.02, "asymmetry": 0.09, "isotope": "2H", "quadrupole_coupling_size_MHz": 0.209, "highest_NQR_line_MHz": 0.161}, "H11": {"Vzz_1e21_V_per_m2": 2.97, "asymmetry": 0.18, "isotope": "2H", "quadrupole_coupling_size_MHz": 0.205, "highest_NQR_line_MHz": 0.163}}}, "structure": {"cell": {"a": 7.474, "b": 8.799, "c": 11.566, "alpha": 69.51, "beta": 70.78, "gamma": 74.42}, "sites": [["Cu", "1a", 0, 0, 0], ["C", "2i", 0.0372, 0.651, 0.8208], ["C", "2i", 0.0787, 0.6955, 0.9099], ["C", "2i", 0.0651, 0.2641, 0.6922], ["C", "2i", 0.0762, 0.7927, 0.3443], ["C", "2i", 0.0811, 0.0861, 0.1967], ["C", "2i", 0.1954, 0.9185, 0.2385], ["C", "2i", 0.3135, 0.862, 0.124], ["C", "2i", 0.3682, 0.4131, 0.3015], ["C", "2i", 0.3999, 0.2384, 0.3806], ["C", "2i", 0.4149, 0.8196, 0.9375], ["C", "2i", 0.4516, 0.73, 0.583], ["C", "2i", 0.4408, 0.2543, 0.0027], ["C", "2i", 0.4814, 0.5578, 0.6516], ["O", "2i", 0.113, 0.204, 0.7923], ["O", "2i", 0.1385, 0.3872, 0.5987], ["O", "2i", 0.2634, 0.492, 0.2316], ["O", "2i", 0.3179, 0.1196, 0.4041], ["O", "2i", 0.3331, 0.815, 0.5129], ["O", "2i", 0.416, 0.4356, 0.6633], ["N", "2i", -0.0048, 0.1403, 0.1026], ["N", "2i", 0.062, 0.2092, 0.2459], ["N", "2i", 0.2622, 0.8913, 0.0178], ["N", "2i", 0.4936, 0.7766, 0.1135], ["H", "2i", -0.0057, 0.8457, 0.4231], ["H", "2i", 0.0642, 0.5349, 0.8012], ["H", "2i", 0.1299, 0.1997, 0.3124], ["H", "2i", 0.1545, 0.623, 0.9817], ["H", "2i", 0.1723, 0.6841, 0.385], ["H", "2i", 0.2411, 0.4153, 0.6223], ["H", "2i", 0.2971, 0.933, 0.282], ["H", "2i", 0.301, 0.3252, 0.0317], ["H", "2i", 0.3452, 0.9358, 0.4763], ["H", "2i", 0.4099, 0.827, 0.8437], ["H", "2i", 0.4416, 0.2739, 0.8129]], "relaxed_in": "r²SCAN+rVV10", "starting_structure": "a measured one from the Crystallography Open Database"}, "ground_state": {"method": "r²SCAN+rVV10", "program": "dft", "energy_above_hull_meV_per_atom": 236, "magnetic_order": "ferromagnetic", "kind_of_order_is_decided_in_this_method": false}, "notes_on_the_results": {"notes": ["By Löwdin's projections, Cu's d orbitals hold 9.31 electrons, and dxy + dx²−y² − (dxz + dyz)/2 − dz² is −0.59, with z along the axis of Vzz. These counts move charge from anions to cations, so they compare only between sites with like neighbours, and to about 0.03 electron. A positive imbalance makes Vzz more positive, but uneven p orbitals, which aren't counted, often outweigh it.", "Where the asymmetry is near 1, Vzz's sign and axis say little.", "The remaining notes are on the crystal's structure and ground state.", "Its volume ends 6% smaller than in the measured structure from which it began. The calculation leaves out thermal and zero-point expansion.", "The magnetic order is undecided, since the lowest states are too close to rank with confidence. The spins lie 7.5 Å or more apart and hardly couple, so they would be paramagnetic at all but the lowest temperatures."]}, "run_times": {"this_property": ["r²SCAN+rVV10 single point with electric field gradients (69 atoms, 72 k-points, spin-polarised): 2.5 min on 16 vCPUs (Intel Xeon).", "r²SCAN+rVV10 single point (69 atoms, 72 k-points, spin-polarised): 2.2 min on 16 vCPUs (AMD EPYC).", "Together these used 74 vCPU-minutes."]}}